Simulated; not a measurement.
{"formula": "Mn3Al9Si", "space_group": "P6_3/mmc", "property": "phonon-limited electrical resistivity", "method": {"name": "An attempt at harmonic phonons and their coupling to each spin's electrons by linear response in PBEsol, without spin–orbit coupling", "program": "dft", "known_error": "It leaves out magnons and disorder of the spins, and in our tests it gave 0.24 to 0.79 times the measured resistivities of seven magnets that are ordered at 300 K, and Fe's current a polarisation of 21%, against 77% measured in a film (arXiv:2412.20531)."}, "notes": ["It's in PBEsol since we don't run r²SCAN's linear response on magnets.", "The remaining notes are on the crystal's structure and ground state.", "r²SCAN can give a metal moments that are too large, or that the real one lacks, and can choose the wrong order."], "structure": {"cell": {"a": 7.47, "c": 7.677}, "sites": [["Mn", "6h", 0.1166, 0.2332, 0.25], ["Al", "6h", 0.4574, 0.9148, 0.25], ["Al", "12k", 0.2026, 0.4052, 0.562], ["Si", "2a", 0, 0, 0]], "relaxed_in": "r²SCAN", "starting_structure": "a calculated one from the Materials Project"}, "values": {"resistivity_300K_microohm_cm": null}, "ground_state": {"method": "r²SCAN", "program": "dft", "energy_above_hull_meV_per_atom": 0, "magnetic_order": "ferromagnetic"}, "notes_on_the_results": {"notes": ["No value is given. PBEsol loses its moments, so the response would be of another state than the ground state's. Either state may be the real one."]}, "run_times": {"this_property": ["PBEsol single point, 2 runs (26 atoms): 11 s (3×3×3 k-mesh, spin-polarised) and 21 s (7×7×7 k-mesh) on 4 vCPUs (AMD EPYC).", "PBEsol single point (26 atoms, 7×7×7 k-mesh, spin-polarised): 12 s on 16 vCPUs (AMD EPYC).", "PBEsol relaxation (26 atoms, 5×5×5 k-mesh, spin-polarised, 7 steps): 18 s on 16 vCPUs (AMD EPYC).", "Together these used 10 vCPU-minutes."]}}